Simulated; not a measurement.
{"formula": "Gd2CuZnAs2O2", "space_group": "P-4m2", "property": "orbital make-up of the electronic states", "method": {"name": "r²SCAN, with Löwdin's projections of the states", "program": "our DFT code", "known_error": "In our tests on 61 crystals, our DFT code and VASP agreed within 0.05 eV on a centre and 1 point on a share nine times in ten, but another choice of orbitals often changes a share by 10 to 60% of itself, and typically moves a centre by 0.1 eV, or by 0.3 for an early metal's d and 0.7 for a metal's p."}, "notes": ["Our DFT code projects the states on free atoms' orbitals, made orthogonal by Löwdin's method, and our own script averages over energy, so counts and shares are approximate.", "A shell's centre is the mean energy of the middle 80% of its filled states, over all its element's atoms, and its marks are the means around their 10% and 90% points. Its count includes its share of the bonds, so a formally empty shell has one too.", "What a shell has below the lowest energy that is counted, as in the 2s bands of N, O and F, is left out, so its count can be short.", "In our tests against measurement (in arXiv:1505.05245 and arXiv:2007.11150), r²SCAN put the d states of Zn and Cd 1.6 to 3.2 eV too high.", "r²SCAN puts Gd's filled 4f states about 3 eV too high, and its empty ones too low.", "Energies are from the Fermi level, and states are counted down to −12 eV, or −17 for Zn 3d and As 4s. A shell may have gaps between its marks, so its centre is a mean and needn't be a level. Weight in a distant band can pull a mark far out, and the centre too.", "Densities of states are of both spins, and are converged to about 5%, except beside narrow peaks and in dips. Those at the Fermi level are averaged over about 0.1 eV, so beside a steep edge they take in its tail.", "The rest of the states lies in shells that aren't named, such as most elements' outer s, or in no orbital, as between the atoms. Most metals' empty p shells aren't projected on, so their neighbours' counts and shares take in part of that weight.", "The d shell of Gd is wide enough to take in part of the neighbours' states, so its weight in the filled states and at the Fermi level can be too high.", "These states are calculated without spin–orbit coupling, which would split Gd 4f.", "The remaining notes are on the crystal's structure and ground state.", "r²SCAN can choose the wrong magnetic order in a metal."], "structure": {"cell": {"a": 3.895, "c": 9.033}, "sites": [["Gd", "2g", 0, 0.5, 0.3719], ["Cu", "1a", 0, 0, 0], ["Zn", "1b", 0.5, 0.5, 0], ["As", "2g", 0, 0.5, 0.8262], ["O", "1c", 0.5, 0.5, 0.5], ["O", "1d", 0, 0, 0.5]], "relaxed_in": "r²SCAN", "starting_structure": "a calculated one from the Open Quantum Materials Database"}, "values": {"filled_shells": {"Gd 5d": {"electrons_per_atom": 1.4, "centre_eV": -4.18, "lower_mark_eV": -7.2, "upper_mark_eV": -1.7}, "Gd 4f": {"electrons_per_atom": 7.1, "centre_eV": -4.51, "lower_mark_eV": -4.9, "upper_mark_eV": -3.9}, "Cu 3d": {"electrons_per_atom": 9.7, "centre_eV": -2.8, "lower_mark_eV": -3.7, "upper_mark_eV": -1.3}, "Zn 3d": {"electrons_per_atom": 10.0, "centre_eV": -7.24, "lower_mark_eV": -7.4, "upper_mark_eV": -6.9}, "As 4s": {"electrons_per_atom": 1.7, "centre_eV": -10.79, "lower_mark_eV": -11.8, "upper_mark_eV": -5.9}, "As 4p": {"electrons_per_atom": 4.2, "centre_eV": -2.61, "lower_mark_eV": -5.4, "upper_mark_eV": -0.5}, "O 2p": {"electrons_per_atom": 4.8, "centre_eV": -3.98, "lower_mark_eV": -5.2, "upper_mark_eV": -2.6}}, "states_at_the_fermi_level_per_eV_per_atom": 0.17, "mean_states_per_eV_per_atom_in_ranges_from_the_fermi_level": {"−1.5 to 0 eV": 0.42, "−0.3 to 0 eV": 0.23, "0 to 0.3 eV": 0.17, "0 to 1.5 eV": 0.083}, "shares_at_the_fermi_level_percent": {"As 4p": 65, "Cu 3d": 16, "Gd 5d": 6, "O 2p": 3, "Gd 4f": 1, "As 4s": 1, "Zn 3d": 1, "the rest": 5}, "states_at_the_fermi_level_per_eV_per_atom_of_its_element": {"Gd 5d": 0.044, "Gd 4f": 0.01, "Cu 3d": 0.23, "Zn 3d": 0.018, "As 4s": 0.009, "As 4p": 0.45, "O 2p": 0.023}}, "ground_state": {"method": "r²SCAN", "program": "our DFT code", "energy_above_hull_meV_per_atom": 0, "magnetic_order": "antiferromagnetic"}, "notes_on_the_results": {"notes": ["Within 1.5 eV of the Fermi level the density of states, per eV and atom and averaged over about 0.1 eV, is highest (0.56) at −1.15 eV. It stays above half of that from −2.08 to −0.28 eV, which reaches beyond those 1.5 eV. Within 1.5 eV of the Fermi level it is lowest (0.000) at the upper end of that range."]}, "run_times": {"this_property": ["Our DFT code, r²SCAN single point with density of states (16 atoms, 196 k-points, 1,152-point k-mesh for the density of states, spin-polarised): 8.1 min on 16 vCPUs (Intel Xeon)."]}}